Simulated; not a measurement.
{"material": "amorphous Si₇₀C₂₂N₈ at 2.622 g/cm³", "family": "covalent amorphous films", "design": {"base": "Si", "second": "N", "second_percent": 8, "third": "C", "third_percent": 22, "fourth": null, "fourth_percent": 0, "packing": 105}, "nominal_atomic_percent": {"C": 22.0, "N": 8.0, "Si": 70.0}, "method": "One cell of this glass, which learned potentials quenched from the melt and DFT then relaxed. One cell's values scatter about the glass's. Springs hindered gas molecules from forming while it was hot, and where there is Si they also hinder any O from bonding to C or H. The density is an input. So fast a quench leaves far more dangling bonds than a real film has, and the composition may really crystallise or unmix. VASP then calculated the cells in r²SCAN+rVV10 at one k-point, without spin. A cell counts as relaxed if no force is over 0.15 eV/Å. A learned potential proposes how the ions follow a strain or a field, and directions in which it slides are pinned. That can leave one cell's modulus a fifth too high. The moduli are Voigt's averages, an upper bound. Neighbours are counted within 0.4 Å of the sum of their covalent radii but not across four-membered rings, and their means are over the atoms other than hydrogen. The mean bond length averages each kind of bond's median, and leaves out bonds to hydrogen. The formation energy is from the elements' crystals and molecules, whose runs had their own cutoff and k-meshes, with no correction. The electrons' responses are plain r²SCAN's. The spectrum is of independent electrons on a finer mesh, with the empty bands raised by HSE06's shift. The index is at 633 nm, from ε∞ in a finite field, with that spectrum's dispersion. A defect's absorption can pull a cell's index below √ε∞.", "check_against_measurements": {"summary": "Against measurements on deposited films, at their measured densities, this method's mean error, and its root-mean-square error in a change, were: Young's modulus 15% high and 31% (9 cases, and 4 with no value); index 31% high and 76% (10 cases, and 7 with no value); dielectric constant κ 4% low and 23% (13 cases, and 1 with no value). Over amorphous materials of all sorts, they were 1% high and 2% for 50 bond lengths, and 1% high and 13% for 53 coordination numbers. The index did no better than predicting no change. No formation energy or thermal conductivity was compared.", "properties": {"Young's modulus": {"bar": "missed, with an error in a change of 31%, against a bar of 22% and 143% for predicting no change", "least_change_taken_as_resolved": "37%"}, "dielectric constant κ": {"bar": "missed, with an error in a change of 23%, against a bar of 15% and 40% for predicting no change", "least_change_taken_as_resolved": "27%"}, "mean bond length": {"bar": "missed, with an error in a change of 2.7% among films, against a bar of 2% and 22% for predicting no change", "least_change_taken_as_resolved": "4%"}, "mean coordination number": {"bar": "missed, with an error in a change of 13% (15% among films), against a bar of 10% and 69% for predicting no change", "least_change_taken_as_resolved": "17%"}}, "failed": {"refractive index": "an error in a change of 76%, against a bar of 3.5% and 18% for predicting no change"}}, "atoms_in_the_cell": {"C": 22, "N": 8, "Si": 70}, "density_g_per_cm3": 2.622, "youngs_modulus_gpa": 162.525, "mean_coordination": 3.92, "mean_bond_length_angstrom": 2.092, "formation_energy_ev_per_atom": 0.1, "pressure_gpa": -0.927, "bulk_modulus_gpa": 107.066, "shear_modulus_gpa": 65.166, "failures": [], "structure_from_the_learned_potential": {"cubic_cell_side_angstrom": 11.405, "positions_angstrom": {"C": [[9.821, 7.92, 0.722], [7.944, 0.66, 8.928], [7.772, 5.401, 3.588], [6.166, 7.656, 4.313], [7.563, 6.176, 6.739], [9.267, 10.896, 11.313], [8.898, 4.723, 3.263], [7.467, 9.391, 2.147], [9.162, 1.886, 1.853], [10.172, 1.408, 7.422], [8.681, 3.857, 8.869], [6.55, 0.641, 0.589], [10.415, 2.31, 10.445], [8.974, 8.178, 4.753], [6.885, 6.542, 1.196], [4.72, 5.14, 3.127], [6.932, 3.536, 1.37], [3.365, 7.725, 3.84], [9.594, 3.947, 5.979], [0.309, 7.801, 3.101], [9.861, 10.388, 2.923], [4.482, 5.778, 6.257]], "N": [[9.414, 4.797, 0.48], [7.206, 10.455, 4.838], [8.108, 6.593, 10.277], [11.361, 5.087, 9.972], [9.171, 1.168, 4.662], [7.464, 1.661, 6.321], [6.64, 1.465, 3.529], [10.076, 6.176, 7.924]], "Si": [[4.92, 1.227, 11.0], [2.618, 10.281, 8.564], [10.628, 7.339, 4.636], [0.003, 7.255, 1.383], [5.912, 3.428, 11.155], [8.369, 9.623, 3.782], [1.623, 7.739, 10.644], [5.994, 5.394, 7.385], [2.32, 0.465, 6.827], [10.118, 1.094, 0.454], [1.825, 3.13, 3.197], [3.619, 4.038, 6.22], [10.471, 10.421, 9.919], [3.988, 3.578, 3.915], [7.662, 7.937, 7.566], [10.024, 0.889, 3.232], [9.18, 2.193, 6.061], [0.304, 5.739, 8.344], [9.277, 2.062, 8.938], [3.441, 9.027, 0.087], [6.414, 5.057, 2.31], [0.577, 1.956, 7.441], [6.568, 1.479, 7.804], [6.502, 7.122, 10.758], [0.831, 0.012, 1.385], [0.224, 9.715, 3.038], [8.996, 4.968, 7.303], [4.934, 1.475, 3.994], [10.704, 8.232, 10.433], [4.902, 10.773, 8.996], [8.662, 6.418, 0.493], [1.039, 4.816, 4.513], [0.799, 2.087, 9.758], [3.531, 9.528, 4.338], [3.532, 5.642, 1.712], [5.844, 9.399, 10.724], [4.42, 1.656, 6.464], [1.462, 10.458, 5.054], [4.683, 6.524, 4.486], [1.274, 4.134, 6.768], [9.331, 9.133, 6.456], [0.913, 5.611, 11.347], [4.161, 11.042, 2.693], [6.782, 3.6, 8.883], [1.262, 11.276, 10.198], [1.842, 6.787, 3.461], [9.373, 11.142, 7.912], [7.505, 0.771, 4.846], [1.69, 7.85, 8.124], [4.025, 7.923, 2.026], [4.042, 4.791, 10.873], [3.09, 11.3, 0.604], [3.904, 7.216, 7.465], [4.874, 6.284, 9.34], [9.136, 9.614, 1.296], [5.82, 9.374, 5.161], [0.27, 8.685, 6.363], [2.056, 3.888, 1.017], [8.806, 3.717, 1.694], [5.553, 9.015, 7.451], [7.676, 6.783, 4.928], [9.923, 4.14, 10.347], [0.939, 1.038, 3.51], [7.573, 11.277, 10.6], [6.371, 7.909, 2.387], [6.077, 10.449, 1.446], [2.898, 2.771, 10.548], [7.214, 1.769, 1.909], [9.188, 7.204, 9.055], [10.189, 4.93, 4.585]]}}, "structure_relaxed_by_dft": {"cubic_cell_side_angstrom": 11.405, "positions_angstrom": {"C": [[9.8, 7.921, 0.731], [7.894, 0.654, 8.883], [7.775, 5.401, 3.616], [6.175, 7.679, 4.333], [7.573, 6.231, 6.769], [9.257, 10.89, 11.285], [8.914, 4.739, 3.256], [7.472, 9.409, 2.157], [9.162, 1.884, 1.837], [10.173, 1.403, 7.414], [8.692, 3.869, 8.871], [6.536, 0.646, 0.569], [10.387, 2.309, 10.433], [8.977, 8.201, 4.738], [6.898, 6.532, 1.23], [4.709, 5.132, 3.13], [6.919, 3.543, 1.357], [3.388, 7.725, 3.803], [9.62, 3.976, 5.98], [0.332, 7.765, 3.097], [9.894, 10.392, 2.897], [4.483, 5.79, 6.277]], "N": [[9.434, 4.794, 0.475], [7.226, 10.472, 4.845], [8.088, 6.559, 10.29], [11.385, 5.057, 9.951], [9.224, 1.164, 4.657], [7.498, 1.727, 6.278], [6.689, 1.467, 3.511], [10.082, 6.179, 7.948]], "Si": [[4.903, 1.223, 11.022], [2.451, 10.16, 8.628], [10.621, 7.329, 4.613], [0.008, 7.283, 1.372], [5.917, 3.449, 11.124], [8.39, 9.643, 3.771], [1.57, 7.743, 10.959], [6.009, 5.449, 7.443], [2.302, 0.385, 6.832], [10.089, 1.097, 0.425], [1.871, 3.109, 3.165], [3.625, 4.025, 6.255], [10.376, 10.366, 9.845], [4.014, 3.567, 3.943], [7.676, 7.987, 7.602], [10.048, 0.895, 3.206], [9.217, 2.226, 6.034], [0.312, 5.758, 8.355], [9.267, 2.068, 8.918], [3.384, 9.142, 0.136], [6.418, 5.052, 2.326], [0.593, 1.929, 7.436], [6.598, 1.568, 7.754], [6.493, 7.078, 10.795], [0.834, 11.38, 1.277], [0.266, 9.703, 3.016], [8.994, 4.987, 7.304], [4.995, 1.486, 4.02], [10.705, 8.208, 10.44], [4.711, 10.548, 9.195], [8.664, 6.406, 0.509], [1.052, 4.784, 4.476], [0.772, 2.124, 9.75], [3.537, 9.511, 4.358], [3.475, 5.666, 1.735], [5.986, 9.363, 10.782], [4.45, 1.616, 6.501], [1.469, 10.433, 5.01], [4.694, 6.53, 4.486], [1.269, 4.135, 6.763], [9.325, 9.152, 6.464], [0.866, 5.567, 11.386], [4.205, 11.048, 2.758], [6.787, 3.647, 8.858], [1.089, 11.271, 10.164], [1.871, 6.755, 3.422], [9.321, 11.15, 7.847], [7.55, 0.787, 4.837], [1.676, 7.86, 7.971], [4.083, 7.922, 1.994], [3.999, 4.78, 10.867], [3.149, 11.39, 0.72], [3.897, 7.234, 7.45], [4.833, 6.33, 9.37], [9.134, 9.617, 1.288], [5.827, 9.398, 5.182], [0.256, 8.665, 6.29], [2.056, 3.829, 0.966], [8.811, 3.727, 1.695], [5.55, 9.037, 7.469], [7.685, 6.799, 4.945], [9.911, 4.139, 10.331], [0.987, 1.013, 3.426], [7.568, 11.27, 10.58], [6.403, 7.916, 2.407], [6.099, 10.463, 1.455], [2.885, 2.751, 10.469], [7.221, 1.78, 1.877], [9.181, 7.193, 9.081], [10.204, 4.955, 4.573]]}}, "run_times": ["melt and quenches on learned NEPs in LAMMPS, and an anneal on PET-MAD-S 1.6, 6 runs (100 atoms): 4,437 to 4,731 s each on 4 vCPUs (AMD EPYC).", "r²SCAN+rVV10 relaxation in VASP, 6 runs (100 atoms): 307 to 696 s each on 16 vCPUs (AMD EPYC, Intel Xeon).", "r²SCAN response to a field in VASP, 2 runs (100 atoms): 1,334 to 2,038 s each on 16 vCPUs (AMD EPYC).", "r²SCAN+rVV10 force constants in VASP, 2 runs (100 atoms): 580 to 822 s each on 16 vCPUs (AMD EPYC).", "r²SCAN+rVV10 elastic constants in VASP, 6 runs (100 atoms): 672 to 965 s each on 16 vCPUs (AMD EPYC, Intel Xeon).", "HSE06 levels in VASP, 4 runs (100 atoms): 89 to 121 s each on 16 vCPUs (AMD EPYC, Intel Xeon).", "r²SCAN optical spectrum in VASP, 4 runs (100 atoms): 275 to 585 s each on 16 vCPUs (AMD EPYC, Intel Xeon).", "r²SCAN response to a field in VASP, with no result, 2 runs: 61 to 94 s each on 16 vCPUs (AMD EPYC)."]}